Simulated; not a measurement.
{"material": "amorphous Al₀.₉La₀.₁O₁.₅ on InGaAs₂", "family": "amorphous insulators on silicon, germanium and other cubic channels", "design": {"channel": "InGaAs2", "host": "Al", "guest": "La", "share": 0.1, "nitrogen": 0}, "what": "one periodic stack of amorphous Al₀.₉La₀.₁O₁.₅ and InGaAs₂(001), with two interfaces", "formula": "Al59Ga24In24La7As40O111", "method": "A stack is periodic, with two abrupt interfaces on InGaAs₂(001), and has no native oxide, interlayer, hydrogen or fixed charge. Both of the channel's faces end in Ga and In. The insulator has just enough extra anions to take the electrons of the faces' cut bonds. The channel is an unstrained, ordered cell of eight atoms, and not a random alloy. The insulator was melted and quenched between the faces by the learned potential PET-MAD, with every mass set to 25 u, under restraints that keep the channel whole, its back bonds free of anions, the anions apart and the film unpolarised. Then r²SCAN relaxed it for up to about eight steps at one k-point, with the channel's inner planes held, and lined up the two sides by the potentials at their atoms. The insulator's edges are medians over 6 cells of the glass alone, which PET-MAD quenched and r²SCAN relaxed. They are from PBE0 with 1/ε∞ of exact exchange, in one snapshot of PET-MAD's zero-point and 300 K vibrations. The channel's edges are HSE06's at r²SCAN's lattice, with the valence edge raised as spin–orbit coupling raises r²SCAN's. The code is our DFT code, but for the channel's lattice and spin–orbit shift and the glass's ε∞, which are VASP's.", "check_against_measurements": {"summary": "This method failed its check, against internal photoemission from one group on 12 channels and photoemission from seven groups on silicon. Between channels, a change in the insulator's conduction edge over the channel's valence edge was 0.68 eV off (root mean square), where 0.5 was allowed and predicting no change gives 0.70. A change of insulator was 0.69 eV off for electrons, against 0.64, and 0.87 for holes, against 0.92. Without silica, both were about twice as far off as predicting no change. Against internal photoemission, the conduction edges of insulators other than silica lay 0.5 eV too low on silicon, on average, and 0.5 eV too high on germanium. Barriers for holes were 0.7 eV too high on average, and Al₂O₃'s and HfO₂'s on silicon 0.9 to 2.3 eV too high. Nine of the alloy channels weren't compared, SiGe among them. The channel's gap, which the barrier for electrons subtracts, is unchecked, as are the density, the permittivity and the bonds.", "properties": {}}, "caveats": ["The potential feels no long-range field, and it sets where the ions near the interface end up, and so the interface's dipole. Melting eight pairs again in r²SCAN moved their mean barriers by up to 0.7 eV, and the standard errors leave that out.", "A stack has a gap if r²SCAN gives it over 0.3 eV at its one k-point. The others are averaged in, and the mean is unsound if they are the majority.", "By our own rule, a cell is partly crystallised if its cations' strongest Bragg peak is over half a perfect crystal's. Glassy ones have 0.15 to 0.4 of it, and some lie between.", "The hybrid's gaps of these glasses can miss those of real films by about 2 eV either way. Silica's is 9.9 eV against a measured 8.9 (Afanas'ev and Stesmans, 2000)."], "against_photoemission": "This very pair wasn't compared. In the check's Al₂O₃ on InGaAs₂, the insulator's conduction edge over the channel's valence edge is 0.27 eV below one group's measured value, and the barrier for holes is 1.33 eV above what follows from that group's gap of the insulator. This design may miss by another amount.", "this_stack": {"electron_barrier_ev": 3.172, "hole_barrier_ev": 3.368, "r2scan_gap_at_one_k_point_ev": 1.536}, "mean_of_all_stacks": {"electron_barrier_ev": 2.907, "hole_barrier_ev": 3.636, "percent_with_a_gap": 100.0}, "partly_crystallised": false, "strongest_bragg_peak_of_the_cations": 0.159, "mean_atom_of_the_channel_faces": {"bonds_to_insulator_anions": 2.25, "bonds_to_insulator_cations": 0.5, "bonds_along_the_face": 0.0, "share_with_under_four_bonds": 0.062}, "largest_force_left_ev_angstrom": 0.123, "quench_ps": 13.8, "structure_from_learned_potential": {"lattice_angstrom": [[11.782, 0.0, 0.0], [0.0, 11.782, 0.0], [0.0, 0.0, 32.614]], "sites_fractional": [["Ga", 0.0175, 0.0236, 0.4461], ["In", 0.2313, 0.2336, 0.4426], ["Ga", 0.96, 0.4856, 0.4444], ["In", 0.3118, 0.7924, 0.4633], ["Ga", 0.5042, 0.0256, 0.4371], ["In", 0.7293, 0.2258, 0.465], ["Ga", 0.5181, 0.5225, 0.4475], ["In", 0.7439, 0.7385, 0.4539], ["As", 0.1107, 0.3851, 0.4063], ["As", 0.3818, 0.139, 0.3944], ["As", 0.1307, 0.8725, 0.4122], ["As", 0.3932, 0.6467, 0.4075], ["As", 0.613, 0.365, 0.4088], ["As", 0.8812, 0.141, 0.4083], ["As", 0.6219, 0.8762, 0.4072], ["As", 0.882, 0.6372, 0.4027], ["Ga", 0.9972, 0.2535, 0.3606], ["In", 0.2456, 0.9938, 0.3601], ["Ga", 0.0104, 0.7595, 0.362], ["In", 0.2568, 0.5111, 0.3625], ["Ga", 0.5072, 0.2613, 0.3578], ["In", 0.7589, 0.0066, 0.3622], ["Ga", 0.5056, 0.7562, 0.3594], ["In", 0.7443, 0.4947, 0.3626], ["As", 0.1151, 0.125, 0.3161], ["As", 0.385, 0.375, 0.3161], ["As", 0.1151, 0.625, 0.3161], ["As", 0.385, 0.875, 0.3161], ["As", 0.6151, 0.125, 0.3161], ["As", 0.885, 0.375, 0.3161], ["As", 0.6151, 0.625, 0.3161], ["As", 0.885, 0.875, 0.3161], ["Ga", 0.0, 0.0, 0.2709], ["In", 0.25, 0.25, 0.2709], ["Ga", 0.0, 0.5, 0.2709], ["In", 0.25, 0.75, 0.2709], ["Ga", 0.5, 0.0, 0.2709], ["In", 0.75, 0.25, 0.2709], ["Ga", 0.5, 0.5, 0.2709], ["In", 0.75, 0.75, 0.2709], ["As", 0.1151, 0.375, 0.2258], ["As", 0.385, 0.125, 0.2258], ["As", 0.1151, 0.875, 0.2258], ["As", 0.385, 0.625, 0.2258], ["As", 0.6151, 0.375, 0.2258], ["As", 0.885, 0.125, 0.2258], ["As", 0.6151, 0.875, 0.2258], ["As", 0.885, 0.625, 0.2258], ["Ga", 0.0, 0.25, 0.1806], ["In", 0.25, 0.0, 0.1806], ["Ga", 0.0, 0.75, 0.1806], ["In", 0.25, 0.5, 0.1806], ["Ga", 0.5, 0.25, 0.1806], ["In", 0.75, 0.0, 0.1806], ["Ga", 0.5, 0.75, 0.1806], ["In", 0.75, 0.5, 0.1806], ["As", 0.1151, 0.125, 0.1355], ["As", 0.385, 0.375, 0.1355], ["As", 0.1151, 0.625, 0.1355], ["As", 0.385, 0.875, 0.1355], ["As", 0.6151, 0.125, 0.1355], ["As", 0.885, 0.375, 0.1355], ["As", 0.6151, 0.625, 0.1355], ["As", 0.885, 0.875, 0.1355], ["Ga", 0.0029, 0.0069, 0.0884], ["In", 0.2526, 0.2452, 0.0887], ["Ga", 0.9958, 0.5025, 0.0891], ["In", 0.2419, 0.7569, 0.09], ["Ga", 0.5024, 0.0006, 0.0934], ["In", 0.7555, 0.2486, 0.0894], ["Ga", 0.4991, 0.4997, 0.092], ["In", 0.7577, 0.7442, 0.0914], ["As", 0.1156, 0.374, 0.0437], ["As", 0.4031, 0.1248, 0.0458], ["As", 0.1387, 0.9041, 0.0437], ["As", 0.3814, 0.6258, 0.0483], ["As", 0.6345, 0.4001, 0.0483], ["As", 0.8994, 0.1463, 0.0398], ["As", 0.6149, 0.8748, 0.0497], ["As", 0.9023, 0.6407, 0.0418], ["Ga", 0.0405, 0.2801, 0.982], ["In", 0.3286, 0.9801, 0.9928], ["Ga", 0.0074, 0.8033, 0.0008], ["In", 0.2648, 0.4877, 0.0022], ["Ga", 0.5065, 0.2795, 0.0104], ["In", 0.7784, 0.9811, 0.0151], ["Ga", 0.4971, 0.7495, 0.006], ["In", 0.7241, 0.5712, 0.002], ["O", 0.8776, 0.4063, 0.7608], ["Al", 0.2869, 0.2969, 0.8553], ["Al", 0.1619, 0.552, 0.5042], ["O", 0.2063, 0.2303, 0.5617], ["Al", 0.2981, 0.723, 0.5534], ["O", 0.8803, 0.8813, 0.9806], ["O", 0.0427, 0.7785, 0.9461], ["Al", 0.7392, 0.7154, 0.641], ["Al", 0.9902, 0.5963, 0.8638], ["O", 0.0709, 0.6352, 0.6445], ["O", 0.2171, 0.6857, 0.5084], ["Al", 0.3676, 0.5351, 0.7107], ["Al", 0.0092, 0.9319, 0.6852], ["Al", 0.7612, 0.8403, 0.5555], ["O", 0.2385, 0.0185, 0.5376], ["O", 0.3654, 0.6069, 0.5733], ["O", 0.8013, 0.4966, 0.6074], ["O", 0.2128, 0.9799, 0.7991], ["O", 0.0193, 0.7918, 0.7056], ["Al", 0.4059, 0.0642, 0.6883], ["Al", 0.6847, 0.9834, 0.8823], ["O", 0.8119, 0.6882, 0.9455], ["La", 0.3316, 0.807, 0.6544], ["O", 0.8683, 0.6306, 0.7378], ["O", 0.3074, 0.7315, 0.8242], ["O", 0.7852, 0.0916, 0.868], ["Al", 0.7655, 0.7318, 0.7527], ["Al", 0.1565, 0.8417, 0.9183], ["Al", 0.9006, 0.4065, 0.7081], ["O", 0.5862, 0.1065, 0.4758], ["Al", 0.6428, 0.741, 0.9223], ["O", 0.4296, 0.8882, 0.6025], ["O", 0.8374, 0.8575, 0.7409], ["O", 0.4322, 0.5203, 0.4925], ["O", 0.2047, 0.7774, 0.5907], ["Al", 0.3728, 0.4356, 0.7836], ["O", 0.5155, 0.6128, 0.8263], ["Al", 0.6078, 0.3852, 0.9273], ["O", 0.6608, 0.5782, 0.4677], ["Al", 0.242, 0.2745, 0.7159], ["O", 0.174, 0.3233, 0.6696], ["O", 0.6645, 0.3463, 0.5133], ["O", 0.4019, 0.2637, 0.8883], ["Al", 0.2114, 0.1123, 0.9307], ["O", 0.1186, 0.5623, 0.8863], ["O", 0.2931, 0.401, 0.738], ["Al", 0.4467, 0.516, 0.5451], ["O", 0.7746, 0.1829, 0.7335], ["O", 0.2128, 0.1041, 0.8773], ["Al", 0.5639, 0.6201, 0.6969], ["Al", 0.3484, 0.0564, 0.5045], ["O", 0.4441, 0.9255, 0.7023], ["O", 0.2043, 0.9672, 0.9449], ["O", 0.8593, 0.9455, 0.5719], ["O", 0.7172, 0.8477, 0.6586], ["Al", 0.2988, 0.3161, 0.5323], ["O", 0.7402, 0.1606, 0.6455], ["O", 0.6357, 0.9168, 0.5433], ["La", 0.6658, 0.3394, 0.7564], ["Al", 0.4863, 0.8917, 0.5538], ["Al", 0.07, 0.752, 0.6093], ["O", 0.8091, 0.5478, 0.5298], ["Al", 0.4625, 0.1469, 0.9213], ["O", 0.5919, 0.185, 0.5711], ["Al", 0.9913, 0.8543, 0.761], ["O", 0.8435, 0.4002, 0.4644], ["O", 0.518, 0.4837, 0.7094], ["O", 0.9383, 0.9382, 0.8966], ["O", 0.3882, 0.9418, 0.8598], ["La", 0.3545, 0.6032, 0.8841], ["O", 0.4444, 0.0608, 0.7983], ["O", 0.2629, 0.5495, 0.6738], ["O", 0.98, 0.5391, 0.8143], ["O", 0.8795, 0.0134, 0.6822], ["O", 0.428, 0.3629, 0.5554], ["O", 0.6408, 0.94, 0.8331], ["O", 0.089, 0.7732, 0.7873], ["Al", 0.919, 0.6477, 0.5255], ["O", 0.6722, 0.2101, 0.8094], ["Al", 0.1356, 0.1252, 0.5312], ["Al", 0.6745, 0.1955, 0.8621], ["Al", 0.6166, 0.0796, 0.5303], ["O", 0.1402, 0.2073, 0.7458], ["O", 0.0172, 0.5723, 0.4931], ["Al", 0.7359, 0.4658, 0.493], ["Al", 0.7614, 0.9286, 0.6989], ["O", 0.3341, 0.2069, 0.4953], ["O", 0.3625, 0.1731, 0.724], ["Al", 0.7899, 0.5678, 0.9175], ["O", 0.3966, 0.8267, 0.976], ["Al", 0.5455, 0.8623, 0.7333], ["O", 0.0309, 0.4263, 0.6242], ["Al", 0.1211, 0.4295, 0.9104], ["Al", 0.8836, 0.8202, 0.9277], ["O", 0.4863, 0.8259, 0.7819], ["O", 0.5467, 0.2576, 0.9527], ["O", 0.6148, 0.3504, 0.6185], ["Al", 0.1349, 0.4862, 0.6635], ["Al", 0.9445, 0.5558, 0.6182], ["O", 0.726, 0.7192, 0.5859], ["Al", 0.8355, 0.1645, 0.685], ["O", 0.0261, 0.136, 0.6298], ["Al", 0.977, 0.8557, 0.8533], ["La", 0.0505, 0.3372, 0.8005], ["O", 0.4347, 0.0063, 0.9371], ["O", 0.9777, 0.6633, 0.5755], ["O", 0.463, 0.0359, 0.5384], ["O", 0.7349, 0.4725, 0.818], ["Al", 0.9749, 0.0206, 0.6018], ["O", 0.1253, 0.8567, 0.8644], ["O", 0.5103, 0.7724, 0.9012], ["O", 0.3724, 0.9658, 0.463], ["Al", 0.5833, 0.3402, 0.5617], ["Al", 0.1146, 0.0764, 0.7718], ["O", 0.6327, 0.7281, 0.7272], ["Al", 0.6957, 0.4539, 0.6452], ["O", 0.2862, 0.0191, 0.6584], ["O", 0.0056, 0.084, 0.5523], ["O", 0.6914, 0.3309, 0.8854], ["Al", 0.9706, 0.6522, 0.6956], ["O", 0.5841, 0.1041, 0.8904], ["Al", 0.4041, 0.8691, 0.9145], ["Al", 0.4065, 0.1904, 0.7775], ["Al", 0.7187, 0.573, 0.5714], ["Al", 0.0455, 0.2771, 0.645], ["La", 0.987, 0.1321, 0.8787], ["Al", 0.2998, 0.0536, 0.8361], ["O", 0.4321, 0.6836, 0.6934], ["O", 0.9254, 0.7279, 0.8736], ["O", 0.3931, 0.3728, 0.9931], ["Al", 0.4965, 0.9364, 0.8212], ["Al", 0.857, 0.5452, 0.7854], ["O", 0.2854, 0.7707, 0.912], ["O", 0.7647, 0.1163, 0.519], ["O", 0.4801, 0.4565, 0.9195], ["O", 0.0161, 0.3922, 0.9459], ["Al", 0.6595, 0.6035, 0.8342], ["O", 0.7603, 0.4208, 0.6908], ["O", 0.051, 0.9825, 0.7352], ["O", 0.9289, 0.9151, 0.8078], ["O", 0.7236, 0.8707, 0.915], ["O", 0.4879, 0.137, 0.6496], ["O", 0.6531, 0.966, 0.7333], ["O", 0.3794, 0.5786, 0.7638], ["O", 0.1437, 0.3243, 0.8713], ["O", 0.7564, 0.6716, 0.8007], ["O", 0.2149, 0.4217, 0.5106], ["La", 0.7828, 0.0513, 0.7887], ["O", 0.3248, 0.192, 0.951], ["Al", 0.8842, 0.0327, 0.5259], ["O", 0.2905, 0.2016, 0.8127], ["O", 0.3987, 0.8032, 0.5241], ["O", 0.9251, 0.9598, 0.4833], ["Al", 0.4235, 0.6917, 0.7951], ["O", 0.6808, 0.6251, 0.8866], ["O", 0.6438, 0.6009, 0.6516], ["Al", 0.6112, 0.1971, 0.6268], ["O", 0.3144, 0.4327, 0.8324], ["O", 0.0291, 0.8954, 0.6298], ["O", 0.592, 0.5066, 0.5609], ["O", 0.9388, 0.2775, 0.6836], ["Al", 0.3787, 0.3467, 0.9383], ["O", 0.8824, 0.5006, 0.8854], ["O", 0.2564, 0.4437, 0.9363], ["O", 0.0789, 0.1641, 0.9479], ["O", 0.826, 0.7638, 0.513], ["La", 0.3391, 0.0938, 0.5997], ["Al", 0.1965, 0.8291, 0.817], ["O", 0.0204, 0.1353, 0.8078], ["O", 0.4743, 0.3234, 0.7801], ["O", 0.6055, 0.683, 0.9733], ["O", 0.1131, 0.1299, 0.4763], ["O", 0.8707, 0.6561, 0.6538], ["O", 0.0166, 0.5032, 0.7004], ["Al", 0.8079, 0.3952, 0.8578], ["O", 0.7192, 0.4676, 0.9491], ["O", 0.9043, 0.2943, 0.845]]}, "structure_after_r2scan": {"lattice_angstrom": [[11.782, 0.0, 0.0], [0.0, 11.782, 0.0], [0.0, 0.0, 32.614]], "sites_fractional": [["Ga", 0.0093, 0.0091, 0.4458], ["In", 0.2225, 0.2203, 0.4438], ["Ga", 0.9524, 0.47, 0.4439], ["In", 0.3029, 0.7756, 0.4629], ["Ga", 0.4983, 0.0117, 0.4363], ["In", 0.7229, 0.2059, 0.4663], ["Ga", 0.5116, 0.5099, 0.4475], ["In", 0.7387, 0.7231, 0.4541], ["As", 0.1082, 0.3762, 0.4068], ["As", 0.3771, 0.1329, 0.3953], ["As", 0.1265, 0.8624, 0.4123], ["As", 0.3918, 0.6385, 0.4071], ["As", 0.6096, 0.354, 0.4092], ["As", 0.8784, 0.1345, 0.4087], ["As", 0.6209, 0.8662, 0.4072], ["As", 0.879, 0.6269, 0.4029], ["Ga", 0.9937, 0.249, 0.3606], ["In", 0.2411, 0.9882, 0.3606], ["Ga", 0.0057, 0.7537, 0.3623], ["In", 0.2532, 0.5058, 0.3631], ["Ga", 0.5018, 0.2555, 0.3578], ["In", 0.7551, 0.002, 0.3625], ["Ga", 0.5023, 0.7519, 0.3593], ["In", 0.7385, 0.488, 0.363], ["As", 0.1151, 0.125, 0.3161], ["As", 0.385, 0.375, 0.3161], ["As", 0.1151, 0.625, 0.3161], ["As", 0.385, 0.875, 0.3161], ["As", 0.6151, 0.125, 0.3161], ["As", 0.885, 0.375, 0.3161], ["As", 0.6151, 0.625, 0.3161], ["As", 0.885, 0.875, 0.3161], ["Ga", 0.0, 0.0, 0.2709], ["In", 0.25, 0.25, 0.2709], ["Ga", 0.0, 0.5, 0.2709], ["In", 0.25, 0.75, 0.2709], ["Ga", 0.5, 0.0, 0.2709], ["In", 0.75, 0.25, 0.2709], ["Ga", 0.5, 0.5, 0.2709], ["In", 0.75, 0.75, 0.2709], ["As", 0.1151, 0.375, 0.2258], ["As", 0.385, 0.125, 0.2258], ["As", 0.1151, 0.875, 0.2258], ["As", 0.385, 0.625, 0.2258], ["As", 0.6151, 0.375, 0.2258], ["As", 0.885, 0.125, 0.2258], ["As", 0.6151, 0.875, 0.2258], ["As", 0.885, 0.625, 0.2258], ["Ga", 0.0, 0.25, 0.1806], ["In", 0.25, 0.0, 0.1806], ["Ga", 0.0, 0.75, 0.1806], ["In", 0.25, 0.5, 0.1806], ["Ga", 0.5, 0.25, 0.1806], ["In", 0.75, 0.0, 0.1806], ["Ga", 0.5, 0.75, 0.1806], ["In", 0.75, 0.5, 0.1806], ["As", 0.1151, 0.125, 0.1355], ["As", 0.385, 0.375, 0.1355], ["As", 0.1151, 0.625, 0.1355], ["As", 0.385, 0.875, 0.1355], ["As", 0.6151, 0.125, 0.1355], ["As", 0.885, 0.375, 0.1355], ["As", 0.6151, 0.625, 0.1355], ["As", 0.885, 0.875, 0.1355], ["Ga", 0.0033, 0.0036, 0.0882], ["In", 0.2519, 0.2455, 0.0886], ["Ga", 0.998, 0.4986, 0.0897], ["In", 0.2432, 0.7545, 0.0896], ["Ga", 0.5032, 0.998, 0.0932], ["In", 0.7546, 0.2496, 0.0886], ["Ga", 0.4998, 0.4966, 0.0918], ["In", 0.7568, 0.7446, 0.091], ["As", 0.1061, 0.3641, 0.0439], ["As", 0.3947, 0.1138, 0.0465], ["As", 0.1313, 0.8955, 0.0427], ["As", 0.3748, 0.6137, 0.0484], ["As", 0.6275, 0.3919, 0.0466], ["As", 0.8944, 0.1381, 0.0383], ["As", 0.6081, 0.8682, 0.0485], ["As", 0.896, 0.6298, 0.0432], ["Ga", 0.0234, 0.2559, 0.9838], ["In", 0.3162, 0.9664, 0.9931], ["Ga", 0.9963, 0.7857, 0.0024], ["In", 0.2554, 0.4741, 0.0019], ["Ga", 0.4965, 0.266, 0.0109], ["In", 0.7685, 0.9744, 0.012], ["Ga", 0.4882, 0.7375, 0.0062], ["In", 0.7198, 0.5613, 0.0005], ["O", 0.8604, 0.3769, 0.7612], ["Al", 0.2674, 0.2645, 0.8565], ["Al", 0.1545, 0.5283, 0.5026], ["O", 0.1971, 0.2044, 0.5621], ["Al", 0.2867, 0.6996, 0.5524], ["O", 0.8678, 0.8619, 0.982], ["O", 0.0291, 0.7577, 0.9478], ["Al", 0.7252, 0.6864, 0.6414], ["Al", 0.9754, 0.5689, 0.8634], ["O", 0.0573, 0.6061, 0.645], ["O", 0.2085, 0.6625, 0.5067], ["Al", 0.3509, 0.5037, 0.7115], ["Al", 0.9923, 0.9014, 0.6858], ["Al", 0.7505, 0.8142, 0.5562], ["O", 0.2295, 0.9942, 0.5348], ["O", 0.3534, 0.5832, 0.5725], ["O", 0.7875, 0.4694, 0.6074], ["O", 0.1945, 0.9522, 0.7998], ["O", 0.003, 0.7618, 0.7065], ["Al", 0.3919, 0.0359, 0.6877], ["Al", 0.6676, 0.9578, 0.8835], ["O", 0.8075, 0.6603, 0.9479], ["La", 0.3212, 0.7791, 0.6535], ["O", 0.8516, 0.5995, 0.7376], ["O", 0.2897, 0.7037, 0.8244], ["O", 0.7689, 0.0644, 0.8686], ["Al", 0.7492, 0.7014, 0.7523], ["Al", 0.1411, 0.8192, 0.919], ["Al", 0.8837, 0.3772, 0.7084], ["O", 0.5789, 0.0896, 0.4763], ["Al", 0.6213, 0.7207, 0.9213], ["O", 0.4185, 0.8616, 0.6015], ["O", 0.8213, 0.8272, 0.7415], ["O", 0.4233, 0.5025, 0.4919], ["O", 0.1914, 0.7497, 0.5902], ["Al", 0.3538, 0.4042, 0.7844], ["O", 0.4997, 0.5869, 0.827], ["Al", 0.5937, 0.3649, 0.9273], ["O", 0.6538, 0.5638, 0.4684], ["Al", 0.225, 0.2438, 0.7159], ["O", 0.1564, 0.2923, 0.6699], ["O", 0.6578, 0.3264, 0.5131], ["O", 0.3851, 0.2386, 0.8895], ["Al", 0.1967, 0.0919, 0.9309], ["O", 0.1029, 0.5358, 0.8867], ["O", 0.2752, 0.3694, 0.7388], ["Al", 0.4364, 0.4934, 0.5444], ["O", 0.7576, 0.1522, 0.7337], ["O", 0.2015, 0.0864, 0.8773], ["Al", 0.5471, 0.59, 0.6971], ["Al", 0.3421, 0.0355, 0.5035], ["O", 0.43, 0.8972, 0.7021], ["O", 0.1913, 0.9459, 0.9441], ["O", 0.8491, 0.9192, 0.5718], ["O", 0.7014, 0.8176, 0.6599], ["Al", 0.2887, 0.2923, 0.5329], ["O", 0.7232, 0.1309, 0.6461], ["O", 0.6265, 0.892, 0.5433], ["La", 0.6488, 0.3087, 0.7563], ["Al", 0.4769, 0.8675, 0.553], ["Al", 0.0578, 0.7226, 0.6098], ["O", 0.8005, 0.5242, 0.5297], ["Al", 0.448, 0.1248, 0.9222], ["O", 0.5824, 0.162, 0.5704], ["Al", 0.9745, 0.8248, 0.7618], ["O", 0.8364, 0.3837, 0.4633], ["O", 0.5014, 0.4542, 0.7099], ["O", 0.9223, 0.9111, 0.8974], ["O", 0.3683, 0.9158, 0.8606], ["La", 0.3334, 0.5762, 0.8842], ["O", 0.4261, 0.0314, 0.7986], ["O", 0.2481, 0.5155, 0.6741], ["O", 0.9638, 0.5104, 0.8143], ["O", 0.8632, 0.9835, 0.6835], ["O", 0.4183, 0.3408, 0.5546], ["O", 0.6204, 0.9126, 0.8349], ["O", 0.071, 0.7442, 0.7889], ["Al", 0.9101, 0.624, 0.5258], ["O", 0.6557, 0.1826, 0.8103], ["Al", 0.1264, 0.1012, 0.5306], ["Al", 0.6596, 0.1699, 0.8629], ["Al", 0.6086, 0.0565, 0.5301], ["O", 0.1243, 0.1769, 0.7461], ["O", 0.0091, 0.5503, 0.4935], ["Al", 0.7275, 0.4466, 0.4918], ["Al", 0.7448, 0.8993, 0.6999], ["O", 0.3261, 0.1855, 0.4957], ["O", 0.3466, 0.143, 0.7237], ["Al", 0.7769, 0.5472, 0.917], ["O", 0.3811, 0.8096, 0.9775], ["Al", 0.5283, 0.8321, 0.734], ["O", 0.0149, 0.3969, 0.6246], ["Al", 0.1053, 0.404, 0.9115], ["Al", 0.8709, 0.7952, 0.9296], ["O", 0.467, 0.7974, 0.7823], ["O", 0.5315, 0.2386, 0.9533], ["O", 0.6008, 0.3244, 0.6184], ["Al", 0.1192, 0.4554, 0.6637], ["Al", 0.9307, 0.5273, 0.6184], ["O", 0.7146, 0.6927, 0.5862], ["Al", 0.8194, 0.1342, 0.6852], ["O", 0.0079, 0.1076, 0.6298], ["Al", 0.9604, 0.8281, 0.854], ["La", 0.035, 0.3089, 0.8006], ["O", 0.42, 0.9846, 0.9376], ["O", 0.9653, 0.6362, 0.5761], ["O", 0.4547, 0.0119, 0.5381], ["O", 0.7189, 0.4463, 0.8189], ["Al", 0.9642, 0.9912, 0.6014], ["O", 0.1093, 0.8321, 0.8652], ["O", 0.4895, 0.7499, 0.9014], ["O", 0.3684, 0.9476, 0.4617], ["Al", 0.5736, 0.3174, 0.5611], ["Al", 0.0967, 0.0476, 0.772], ["O", 0.6148, 0.6976, 0.728], ["Al", 0.6815, 0.4273, 0.645], ["O", 0.2731, 0.9907, 0.6577], ["O", 0.9991, 0.053, 0.5519], ["O", 0.6771, 0.3053, 0.8861], ["Al", 0.9559, 0.6222, 0.6959], ["O", 0.5703, 0.0805, 0.8922], ["Al", 0.3843, 0.8463, 0.9161], ["Al", 0.3894, 0.1608, 0.7773], ["Al", 0.7087, 0.5472, 0.5709], ["Al", 0.0278, 0.248, 0.6452], ["La", 0.9722, 0.1051, 0.8792], ["Al", 0.2834, 0.0272, 0.836], ["O", 0.4152, 0.6541, 0.6944], ["O", 0.9114, 0.6999, 0.8744], ["O", 0.3809, 0.3563, 0.9936], ["Al", 0.4768, 0.9069, 0.8221], ["Al", 0.8406, 0.5162, 0.7855], ["O", 0.2679, 0.7445, 0.9142], ["O", 0.7574, 0.0921, 0.5197], ["O", 0.4651, 0.4344, 0.9192], ["O", 0.0038, 0.3718, 0.9489], ["Al", 0.644, 0.5785, 0.8345], ["O", 0.7441, 0.3924, 0.6909], ["O", 0.0349, 0.9523, 0.7357], ["O", 0.9127, 0.8882, 0.8086], ["O", 0.7076, 0.8459, 0.9166], ["O", 0.4734, 0.1109, 0.6492], ["O", 0.6366, 0.9348, 0.7347], ["O", 0.3611, 0.5474, 0.7649], ["O", 0.1249, 0.2976, 0.8728], ["O", 0.7411, 0.6441, 0.8007], ["O", 0.2056, 0.3973, 0.5103], ["La", 0.7645, 0.0211, 0.7896], ["O", 0.3097, 0.1694, 0.953], ["Al", 0.8759, 0.0061, 0.5254], ["O", 0.2738, 0.1741, 0.8125], ["O", 0.388, 0.7808, 0.5233], ["O", 0.9155, 0.9394, 0.4813], ["Al", 0.4058, 0.662, 0.7954], ["O", 0.6679, 0.6074, 0.8867], ["O", 0.6287, 0.5729, 0.652], ["Al", 0.5971, 0.1711, 0.6261], ["O", 0.295, 0.4011, 0.8332], ["O", 0.0158, 0.8665, 0.6305], ["O", 0.5809, 0.4832, 0.5609], ["O", 0.9218, 0.2478, 0.6842], ["Al", 0.3653, 0.3246, 0.939], ["O", 0.8669, 0.4746, 0.8855], ["O", 0.242, 0.4201, 0.9366], ["O", 0.0642, 0.1427, 0.9482], ["O", 0.8184, 0.7416, 0.5138], ["La", 0.326, 0.0652, 0.5989], ["Al", 0.1791, 0.8018, 0.8177], ["O", 0.0048, 0.1082, 0.8083], ["O", 0.4571, 0.2934, 0.7804], ["O", 0.5953, 0.6698, 0.9734], ["O", 0.1019, 0.1165, 0.4764], ["O", 0.8562, 0.6266, 0.6541], ["O", 0.0009, 0.4729, 0.7008], ["Al", 0.7929, 0.3689, 0.8582], ["O", 0.703, 0.4495, 0.9489], ["O", 0.8891, 0.2675, 0.8459]]}, "definitions": "The barrier for holes is the channel's valence edge less the insulator's, and that for electrons is the insulator's conduction edge less the channel's. By our own rule, the glass's valence edge passes over one filled level for every 20 anions, which in oxides usually puts it 0.2 to 0.7 eV under the highest, and with nitrogen can put it further. Its conduction edge passes over up to as many empty levels that are spread over fewer than ten atoms.", "run_times": ["r²SCAN and HSE06 on the channel's crystal in our DFT code (8 atoms): 279 s on 16 vCPUs (AMD EPYC).", "melt, quench and vibrations of the glass with PET-MAD, 6 runs (120 atoms): 2,777 to 2,895 s each on 4 vCPUs (AMD EPYC).", "r²SCAN relaxation of the glass in our DFT code, 6 runs (120 atoms): 106 to 367 s each on 16 vCPUs (AMD EPYC, Intel Xeon).", "levels of the glass in our DFT code, once with HSE06 and twice with dielectric-dependent PBE0, 6 runs (120 atoms): 172 to 497 s each on 16 vCPUs (AMD EPYC, Intel Xeon).", "melt and quench of the insulator on the channel with PET-MAD, 10 runs (265 atoms): 664 to 1,689 s each on 16 vCPUs (AMD EPYC, Intel Xeon).", "r²SCAN relaxation of the stack in our DFT code, 10 runs (265 atoms): 257 to 719 s each on 16 vCPUs (AMD EPYC, Intel Xeon)."]}